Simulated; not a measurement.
{"series": "B on Pb's site in different crystals", "what_changes": "the host, in order of its band gap", "about": "These values are gathered from the members' own records, and the series may have further members that aren't given here. A pair of members is compared in the methods that have both. The methods disagree on it if two put it in opposite orders, each by more than any stated margin, and it's otherwise too close to tell if one is within that margin. Signs are counted likewise. A percentage is null where the mean size is within the margin. Agreement between methods doesn't show that they're right.", "quantities": [{"quantity": "the donor level, at which it stops being positive, in eV below the conduction-band bottom", "methods_and_checks": ["Each member is one guest atom in a supercell at one k-point, corrected for the cell's size, and usually by a larger cell in r²SCAN, which in narrow gaps has four. With VASP its structures were searched for in PBEsol and relaxed in r²SCAN, with rVV10 where that is named. The hybrids HSE06 and DD-RSH-CAM, in our DFT code, start mainly from those and from each other's, and r²SCAN's levels are set against HSE06's band edges, so the three aren't independent. Spin–orbit coupling is left out. Where an element has several sites, members may be on different ones. A value that isn't settled is left out, and the members' own records have further doubts. On 104 measured levels r²SCAN was 14% of the gap off on average, which passed our mark. It missed on 3d metals on a site and in Ge. On 105 measured levels HSE06 was 13% of the gap off on average, which passed our mark. It missed on 3d metals on a site, on interstitials and in Ge. On 98 measured levels DD-RSH-CAM was 16% of the gap off on average, which passed our mark. It missed on 3d metals on a site, on interstitials, in Ge, on single acceptors, on interstitial hydrogen and on 3d metals. The tests of the method as it's run here weren't blind: the calculation, and our rules for which values count, were refined after results on those cases had been seen, though nothing was fitted to them. In earlier blind tests against measurement, all three passed our mark on hydrogen and missed it on single donors, and r²SCAN passed it on 3d metals and missed it on single acceptors. A level in the gap is never negative, so the tally of signs says nothing here."], "members": [{"member": "PbSe (Fm-3m)", "note": "A hydrogen-like model gives it in each method.", "r²SCAN+rVV10": 0.0, "HSE06": 0.0, "DD-RSH-CAM": 0.0}, {"member": "PbS (Fm-3m)", "note": "A hydrogen-like model gives it in each method.", "r²SCAN+rVV10": 0.0, "HSE06": 0.0, "DD-RSH-CAM": 0.0}], "agreement": {"margin": 0.05, "all methods": {"on_each_member's_sign": {"agree": 0, "disagree": 0, "too_close_to_tell": 2}, "on_each_pair's_order": {"agree": 0, "disagree": 0, "too_close_to_tell": 1}}, "HSE06 against r²SCAN+rVV10": {"on_each_member's_sign": {"agree": 0, "disagree": 0, "too_close_to_tell": 2}, "on_each_pair's_order": {"agree": 0, "disagree": 0, "too_close_to_tell": 1}, "mean_difference": 0.0, "mean_absolute_difference_as_percent_of_the_mean_size": null, "mean_absolute_difference_in_changes_between_members_as_percent_of_their_mean_size": null}, "DD-RSH-CAM against r²SCAN+rVV10": {"on_each_member's_sign": {"agree": 0, "disagree": 0, "too_close_to_tell": 2}, "on_each_pair's_order": {"agree": 0, "disagree": 0, "too_close_to_tell": 1}, "mean_difference": 0.0, "mean_absolute_difference_as_percent_of_the_mean_size": null, "mean_absolute_difference_in_changes_between_members_as_percent_of_their_mean_size": null}}}, {"quantity": "formation energy from the elements at 0 K, with the Fermi level in mid-gap, in eV", "methods_and_checks": ["The guest comes from its element at 0 K, and any atom that it replaces returns to its own, so no compound limits their chemical potentials. The Fermi level is in the middle of HSE06's gap, and each method has its own lowest charge there. The elements have r²SCAN's structures and magnetic orders in each method, but for weak moments and moves worth under 0.05 eV, and any change that r²SCAN found in a larger supercell is added in each. Unless it's noted otherwise, the r²SCAN and rev-vdW-DF2 values are VASP's, shifted by our DFT code's difference from it on single points in r²SCAN. The HSE06 value comes from the same code and supercells as its levels, with no dispersion forces. The rev-vdW-DF2 value comes from single points in VASP on r²SCAN's structures and spins, at each charge within 0.5 eV of the lowest in r²SCAN. HSE06's and rev-vdW-DF2's formation energies haven't been checked against measurements."], "members": [{"member": "PbSe (Fm-3m)", "r²SCAN+rVV10": 2.44, "HSE06": 2.09, "rev-vdW-DF2": 2.42}, {"member": "PbS (Fm-3m)", "r²SCAN+rVV10": 1.49, "HSE06": 1.05, "rev-vdW-DF2": 1.55}], "agreement": {"margin": 0.1, "all methods": {"on_each_member's_sign": {"agree": 2, "disagree": 0}, "on_each_pair's_order": {"agree": 1, "disagree": 0}}, "HSE06 against r²SCAN+rVV10": {"on_each_member's_sign": {"agree": 2, "disagree": 0}, "on_each_pair's_order": {"agree": 1, "disagree": 0}, "mean_difference": -0.395, "mean_absolute_difference_as_percent_of_the_mean_size": 20.1, "mean_absolute_difference_in_changes_between_members_as_percent_of_their_mean_size": 9.5}, "rev-vdW-DF2 against r²SCAN+rVV10": {"on_each_member's_sign": {"agree": 2, "disagree": 0}, "on_each_pair's_order": {"agree": 1, "disagree": 0}, "mean_difference": 0.02, "mean_absolute_difference_as_percent_of_the_mean_size": 2.0, "mean_absolute_difference_in_changes_between_members_as_percent_of_their_mean_size": 8.4}}}]}